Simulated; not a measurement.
{"formula": "Na3Sc2NpSe6", "space_group": "C2/m", "property": "band gap", "method": {"name": "HSE06, without phonons or spin–orbit coupling", "program": "dft", "known_error": "We have no test on such magnets, and in our tests on four magnetic dioxides of actinides HSE06 missed the measured gap by 0.3 eV on average."}, "notes": ["Whether the gap is direct is judged in the zone of the magnetic cell, which is twice as large as the crystal's primitive cell and folds its bands.", "Spin–orbit coupling, which is left out, splits a partly filled f shell, and may change this gap markedly.", "The remaining notes are on the crystal's structure and ground state.", "A partly filled 5f shell has several states in r²SCAN, and a calculation can end in one that is up to 0.1 eV per atom above the lowest, with another gap and another ranking of the magnetic orders.", "The ground state's moments on neptunium are the spins alone, without the orbital moments that spin–orbit coupling brings. The real moments on neptunium, and their order, may be quite different, or they may vanish.", "r²SCAN puts the filled 5f levels of neptunium too high and the empty ones too low, so the real gap may be much wider than r²SCAN's.", "r²SCAN can choose the wrong magnetic order, or give one to a crystal that really has none."], "caution": "The crystal's structure or ground state is in some doubt; see the notes after the results.", "values": {"band_gap_eV": 1.79, "gap_type": "indirect, but nearly direct", "least_direct_gap_eV": 1.81, "band_gap_with_spin_orbit_eV": null}, "structure": {"cell": {"a": 6.994, "b": 12.141, "c": 7.291, "beta": 108.82}, "sites": [["Na", "2a", 0, 0, 0], ["Na", "4g", 0, 0.3367, 0], ["Sc", "4h", 0, 0.1678, 0.5], ["Np", "2d", 0, 0.5, 0.5], ["Se", "4i", 0.2234, 0, 0.7251], ["Se", "8j", 0.2507, 0.3239, 0.7244]], "relaxed_in": "r²SCAN", "starting_structure": "a calculated one from the Alexandria database"}, "ground_state": {"method": "r²SCAN", "program": "dft", "energy_above_hull_meV_per_atom": 13, "band_gap_eV": 0.93, "band_gap_with_spin_orbit_eV": 0.72, "magnetic_order": "antiferromagnetic", "kind_of_order_is_decided_in_this_method": false}, "notes_on_the_results": {"notes": ["HSE06 with spin–orbit coupling isn't set up here for magnets. The change that the coupling makes in r²SCAN would leave a gap of 1.58 eV, but what it does to this partly filled shell there needn't hold in HSE06.", "The remaining notes are on the crystal's structure and ground state.", "The magnetic order is undecided, since the states that were compared may fill their orbitals differently.", "The ground state's band edges weren't searched for again with spin–orbit coupling, so its gap with that may be too wide."]}, "run_times": {"this_property": ["HSE06 single point with band energies, 2 runs (24 atoms, 18 k-points, bands at 6 k-points, spin-polarised): 43 min to 2.1 h each on 32 vCPUs (Intel Xeon).", "PBEsol+U single point, 2 runs (24 atoms, 6 k-points, spin-polarised): 44 s to 6.2 min each on 4 vCPUs (Intel Xeon).", "PBEsol+U search for the lowest filling of the orbitals (24 atoms, 6 k-points, spin-polarised, light settings): 17 min on 4 vCPUs (Intel Xeon).", "Together these used 93 vCPU-hours."]}}